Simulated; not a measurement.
{"material": "amorphous Hf₀.₇Ta₀.₃O₂.₁₅ on 4H-SiC", "family": "amorphous insulators on GaN and silicon carbide", "design": {"channel": "4H-SiC", "host": "Hf", "guest": "Ta", "share": 0.3, "nitrogen": 0}, "what": "one periodic stack of amorphous Hf₀.₇Ta₀.₃O₂.₁₅ and 4H-SiC(0001), with two interfaces", "formula": "Hf19Ta8C120H24O70Si120", "method": "Quenched from the melt with the learned potential PET-MAD, and partly relaxed in r²SCAN with the channel's inner planes held. The barriers use this stack's line-up, HSE06 edges for the channel, and dielectric-dependent PBE0 edges for the vibrating glass. The channel is two mirrored halves, whose backs are capped with hydrogen and face each other across a gap.", "check_against_measurements": {"summary": "Barriers for holes were compared with 18 photoemission values from three groups, mostly of simple oxides on GaN. A change of insulator within one group's values was 0.63 eV off, against 1.03 eV for predicting no change, but among the metal oxides alone it was hardly better than predicting no change. Barriers for electrons failed the same check (1.6 eV off, no better than no change), and oxynitrides, the interface's own dipole and the other properties are unchecked.", "properties": {"barrier for holes": {"bar": "missed, with an error in a change of 0.63 eV, where 0.5 was allowed and predicting no change gives 1.03", "least_change_taken_as_resolved": "0.65 eV"}}, "failed": {"barrier for electrons": "an error in a change of 1.63 eV, against a bar of 0.50 and 1.60 for predicting no change"}}, "known_limit": "Against 12 measured cases on GaN and SiC, ten of this method's conduction edges were within about 0.8 eV, as often high as low. MgO's was about 3 eV too low, and that of an oxide of Al and Ti 1.5 eV too high. So a change in the barrier for electrons between insulators was no better than predicting none.", "caveats": ["By our own rule, a cell is partly crystallised if its cations' strongest Bragg peak is over half a perfect crystal's. Glassy ones have 0.15 to 0.4 of it, and some lie between.", "The hybrid's gaps of these glasses can miss those of real films by about 2 eV either way. Silica's is 9.9 eV against a measured 8.9 (Afanas'ev and Stesmans, 2000), and MgO's barriers on GaN are 2.3 eV for holes and 0.1 for electrons, against a measured 1.2 and 2.8 (Supardan and colleagues, 2019)."], "against_photoemission": "This very pair wasn't compared. In the check's HfO₂ on 4H-SiC, the insulator's conduction edge over the channel's valence edge is 0.23 eV above one group's measured value, and the barrier for holes is 0.57 eV above one group's measured value. This design may miss by another amount.", "quench_ps": 13.8, "partly_crystallised": false, "strongest_bragg_peak_of_the_cations": 0.35, "barriers_ev": {"electrons": 0.613, "holes": 2.011}, "r2scan_gap_at_one_k_point_ev": 2.685, "largest_force_left_ev_angstrom": 0.618, "structure_from_learned_potential": {"lattice_angstrom": [[9.228, 5.328, 0.0], [-9.228, 5.328, 0.0], [0.0, 0.0, 43.634]], "sites_fractional": [["Si", 0.0003, 0.4981, 0.6266], ["Si", 0.1679, 0.8314, 0.6294], ["Si", 0.9963, 0.995, 0.629], ["Si", 0.1622, 0.3317, 0.6269], ["Si", 0.3318, 0.6667, 0.6275], ["Si", 0.3361, 0.1674, 0.6292], ["Si", 0.4917, 0.5, 0.632], ["Si", 0.6666, 0.835, 0.6284], ["Si", 0.4972, 0.9971, 0.6279], ["Si", 0.6655, 0.3338, 0.6274], ["Si", 0.8337, 0.6639, 0.6301], ["Si", 0.8325, 0.1651, 0.6267], ["C", 0.1664, 0.6662, 0.6133], ["C", 0.3325, 0.9992, 0.6141], ["C", 0.1655, 0.164, 0.6152], ["C", 0.3309, 0.4995, 0.6137], ["C", 0.4991, 0.8325, 0.6135], ["C", 0.4992, 0.3373, 0.6147], ["C", 0.6646, 0.6644, 0.6166], ["C", 0.8332, 0.9987, 0.6131], ["C", 0.6637, 0.1651, 0.6137], ["C", 0.8326, 0.4997, 0.6136], ["C", 0.9995, 0.8299, 0.6148], ["C", 0.9973, 0.331, 0.6125], ["Si", 0.1667, 0.6669, 0.5703], ["Si", 0.333, 0.9998, 0.5707], ["Si", 0.1664, 0.1658, 0.5711], ["Si", 0.3335, 0.5001, 0.5705], ["Si", 0.4998, 0.8333, 0.5703], ["Si", 0.4997, 0.3348, 0.571], ["Si", 0.666, 0.6656, 0.5716], ["Si", 0.8334, 0.9996, 0.5702], ["Si", 0.6657, 0.1662, 0.5703], ["Si", 0.8331, 0.5005, 0.5704], ["Si", 0.9998, 0.8324, 0.5711], ["Si", 0.9995, 0.3329, 0.5698], ["C", 0.1667, 0.5, 0.556], ["C", 0.3333, 0.8333, 0.556], ["C", 0.1667, 1.0, 0.556], ["C", 0.3333, 0.3333, 0.556], ["C", 0.5, 0.6667, 0.556], ["C", 0.5, 0.1667, 0.556], ["C", 0.6667, 0.5, 0.556], ["C", 0.8333, 0.8333, 0.556], ["C", 0.6667, 1.0, 0.556], ["C", 0.8333, 0.3333, 0.556], ["C", 0.0, 0.6667, 0.556], ["C", 0.0, 0.1667, 0.556], ["Si", 0.1667, 0.5, 0.5126], ["Si", 0.3333, 0.8333, 0.5126], ["Si", 0.1667, 1.0, 0.5126], ["Si", 0.3333, 0.3333, 0.5126], ["Si", 0.5, 0.6667, 0.5126], ["Si", 0.5, 0.1667, 0.5126], ["Si", 0.6667, 0.5, 0.5126], ["Si", 0.8333, 0.8333, 0.5126], ["Si", 0.6667, 1.0, 0.5126], ["Si", 0.8333, 0.3333, 0.5126], ["Si", 0.0, 0.6667, 0.5126], ["Si", 0.0, 0.1667, 0.5126], ["C", 0.1667, 0.6667, 0.4982], ["C", 0.3333, 0.0, 0.4982], ["C", 0.1667, 0.1667, 0.4982], ["C", 0.3333, 0.5, 0.4982], ["C", 0.5, 0.8333, 0.4982], ["C", 0.5, 0.3333, 0.4982], ["C", 0.6667, 0.6667, 0.4982], ["C", 0.8333, 0.0, 0.4982], ["C", 0.6667, 0.1667, 0.4982], ["C", 0.8333, 0.5, 0.4982], ["C", 0.0, 0.8333, 0.4982], ["C", 0.0, 0.3333, 0.4982], ["Si", 0.1667, 0.6667, 0.4549], ["Si", 0.3333, 0.0, 0.4549], ["Si", 0.1667, 0.1667, 0.4549], ["Si", 0.3333, 0.5, 0.4549], ["Si", 0.5, 0.8333, 0.4549], ["Si", 0.5, 0.3333, 0.4549], ["Si", 0.6667, 0.6667, 0.4549], ["Si", 0.8333, 0.0, 0.4549], ["Si", 0.6667, 0.1667, 0.4549], ["Si", 0.8333, 0.5, 0.4549], ["Si", 0.0, 0.8333, 0.4549], ["Si", 0.0, 0.3333, 0.4549], ["C", 1.0, 0.5, 0.4406], ["C", 0.1667, 0.8333, 0.4406], ["C", 0.0, 0.0, 0.4406], ["C", 0.1667, 0.3333, 0.4406], ["C", 0.3333, 0.6667, 0.4406], ["C", 0.3333, 0.1667, 0.4406], ["C", 0.5, 0.5, 0.4406], ["C", 0.6667, 0.8333, 0.4406], ["C", 0.5, 1.0, 0.4406], ["C", 0.6667, 0.3333, 0.4406], ["C", 0.8333, 0.6667, 0.4406], ["C", 0.8333, 0.1667, 0.4406], ["Si", 1.0, 0.5, 0.3972], ["Si", 0.1667, 0.8333, 0.3972], ["Si", 0.0, 0.0, 0.3972], ["Si", 0.1667, 0.3333, 0.3972], ["Si", 0.3333, 0.6667, 0.3972], ["Si", 0.3333, 0.1667, 0.3972], ["Si", 0.5, 0.5, 0.3972], ["Si", 0.6667, 0.8333, 0.3972], ["Si", 0.5, 1.0, 0.3972], ["Si", 0.6667, 0.3333, 0.3972], ["Si", 0.8333, 0.6667, 0.3972], ["Si", 0.8333, 0.1667, 0.3972], ["C", 0.1667, 0.6667, 0.3828], ["C", 0.3333, 0.0, 0.3828], ["C", 0.1667, 0.1667, 0.3828], ["C", 0.3333, 0.5, 0.3828], ["C", 0.5, 0.8333, 0.3828], ["C", 0.5, 0.3333, 0.3828], ["C", 0.6667, 0.6667, 0.3828], ["C", 0.8333, 0.0, 0.3828], ["C", 0.6667, 0.1667, 0.3828], ["C", 0.8333, 0.5, 0.3828], ["C", 0.0, 0.8333, 0.3828], ["C", 0.0, 0.3333, 0.3828], ["H", 0.1667, 0.6667, 0.3583], ["H", 0.3333, 0.0, 0.3583], ["H", 0.1667, 0.1667, 0.3583], ["H", 0.3333, 0.5, 0.3583], ["H", 0.5, 0.8333, 0.3583], ["H", 0.5, 0.3333, 0.3583], ["H", 0.6667, 0.6667, 0.3583], ["H", 0.8333, 0.0, 0.3583], ["H", 0.6667, 0.1667, 0.3583], ["H", 0.8333, 0.5, 0.3583], ["H", 0.0, 0.8333, 0.3583], ["H", 0.0, 0.3333, 0.3583], ["Si", 0.9967, 0.5043, 0.9993], ["Si", 0.1696, 0.838, 0.0002], ["Si", 0.0027, 0.0057, 0.0008], ["Si", 0.1682, 0.3431, 0.9996], ["Si", 0.3363, 0.6732, 0.0005], ["Si", 0.3345, 0.1737, 0.0005], ["Si", 0.4975, 0.5031, 0.0001], ["Si", 0.6694, 0.8441, 0.9997], ["Si", 0.4997, 0.0088, 0.9989], ["Si", 0.669, 0.3407, 0.0011], ["Si", 0.8332, 0.672, 0.9996], ["Si", 0.8365, 0.1731, 0.0007], ["C", 0.1667, 0.6693, 0.0136], ["C", 0.3332, 0.005, 0.0147], ["C", 0.1675, 0.1741, 0.0139], ["C", 0.3341, 0.5058, 0.015], ["C", 0.5011, 0.8413, 0.0136], ["C", 0.5017, 0.3393, 0.015], ["C", 0.6658, 0.6726, 0.0132], ["C", 0.8362, 0.006, 0.0151], ["C", 0.6683, 0.1719, 0.0141], ["C", 0.8342, 0.5065, 0.0149], ["C", 0.0017, 0.8375, 0.0138], ["C", 0.001, 0.3401, 0.0144], ["Si", 0.1665, 0.6667, 0.0574], ["Si", 0.3334, 0.0007, 0.0577], ["Si", 0.1667, 0.1681, 0.0575], ["Si", 0.3334, 0.5008, 0.0579], ["Si", 0.5003, 0.8349, 0.0574], ["Si", 0.5004, 0.3345, 0.0579], ["Si", 0.6664, 0.6676, 0.0572], ["Si", 0.8338, 0.0009, 0.0579], ["Si", 0.6668, 0.1673, 0.0575], ["Si", 0.8335, 0.501, 0.0578], ["Si", 0.0003, 0.8339, 0.0575], ["Si", 0.0002, 0.3346, 0.0576], ["C", 0.1667, 0.5, 0.072], ["C", 0.3333, 0.8333, 0.072], ["C", 0.1667, 1.0, 0.072], ["C", 0.3333, 0.3333, 0.072], ["C", 0.5, 0.6667, 0.072], ["C", 0.5, 0.1667, 0.072], ["C", 0.6667, 0.5, 0.072], ["C", 0.8333, 0.8333, 0.072], ["C", 0.6667, 1.0, 0.072], ["C", 0.8333, 0.3333, 0.072], ["C", 0.0, 0.6667, 0.072], ["C", 0.0, 0.1667, 0.072], ["Si", 0.1667, 0.5, 0.1154], ["Si", 0.3333, 0.8333, 0.1154], ["Si", 0.1667, 1.0, 0.1154], ["Si", 0.3333, 0.3333, 0.1154], ["Si", 0.5, 0.6667, 0.1154], ["Si", 0.5, 0.1667, 0.1154], ["Si", 0.6667, 0.5, 0.1154], ["Si", 0.8333, 0.8333, 0.1154], ["Si", 0.6667, 1.0, 0.1154], ["Si", 0.8333, 0.3333, 0.1154], ["Si", 0.0, 0.6667, 0.1154], ["Si", 0.0, 0.1667, 0.1154], ["C", 0.1667, 0.6667, 0.1299], ["C", 0.3333, 0.0, 0.1299], ["C", 0.1667, 0.1667, 0.1299], ["C", 0.3333, 0.5, 0.1299], ["C", 0.5, 0.8333, 0.1299], ["C", 0.5, 0.3333, 0.1299], ["C", 0.6667, 0.6667, 0.1299], ["C", 0.8333, 0.0, 0.1299], ["C", 0.6667, 0.1667, 0.1299], ["C", 0.8333, 0.5, 0.1299], ["C", 0.0, 0.8333, 0.1299], ["C", 0.0, 0.3333, 0.1299], ["Si", 0.1667, 0.6667, 0.1731], ["Si", 0.3333, 0.0, 0.1731], ["Si", 0.1667, 0.1667, 0.1731], ["Si", 0.3333, 0.5, 0.1731], ["Si", 0.5, 0.8333, 0.1731], ["Si", 0.5, 0.3333, 0.1731], ["Si", 0.6667, 0.6667, 0.1731], ["Si", 0.8333, 0.0, 0.1731], ["Si", 0.6667, 0.1667, 0.1731], ["Si", 0.8333, 0.5, 0.1731], ["Si", 0.0, 0.8333, 0.1731], ["Si", 0.0, 0.3333, 0.1731], ["C", 1.0, 0.5, 0.1874], ["C", 0.1667, 0.8333, 0.1874], ["C", 0.0, 0.0, 0.1874], ["C", 0.1667, 0.3333, 0.1874], ["C", 0.3333, 0.6667, 0.1874], ["C", 0.3333, 0.1667, 0.1874], ["C", 0.5, 0.5, 0.1874], ["C", 0.6667, 0.8333, 0.1874], ["C", 0.5, 1.0, 0.1874], ["C", 0.6667, 0.3333, 0.1874], ["C", 0.8333, 0.6667, 0.1874], ["C", 0.8333, 0.1667, 0.1874], ["Si", 1.0, 0.5, 0.2308], ["Si", 0.1667, 0.8333, 0.2308], ["Si", 0.0, 0.0, 0.2308], ["Si", 0.1667, 0.3333, 0.2308], ["Si", 0.3333, 0.6667, 0.2308], ["Si", 0.3333, 0.1667, 0.2308], ["Si", 0.5, 0.5, 0.2308], ["Si", 0.6667, 0.8333, 0.2308], ["Si", 0.5, 1.0, 0.2308], ["Si", 0.6667, 0.3333, 0.2308], ["Si", 0.8333, 0.6667, 0.2308], ["Si", 0.8333, 0.1667, 0.2308], ["C", 0.1667, 0.6667, 0.2453], ["C", 0.3333, 0.0, 0.2453], ["C", 0.1667, 0.1667, 0.2453], ["C", 0.3333, 0.5, 0.2453], ["C", 0.5, 0.8333, 0.2453], ["C", 0.5, 0.3333, 0.2453], ["C", 0.6667, 0.6667, 0.2453], ["C", 0.8333, 0.0, 0.2453], ["C", 0.6667, 0.1667, 0.2453], ["C", 0.8333, 0.5, 0.2453], ["C", 0.0, 0.8333, 0.2453], ["C", 0.0, 0.3333, 0.2453], ["H", 0.1667, 0.6667, 0.2698], ["H", 0.3333, 0.0, 0.2698], ["H", 0.1667, 0.1667, 0.2698], ["H", 0.3333, 0.5, 0.2698], ["H", 0.5, 0.8333, 0.2698], ["H", 0.5, 0.3333, 0.2698], ["H", 0.6667, 0.6667, 0.2698], ["H", 0.8333, 0.0, 0.2698], ["H", 0.6667, 0.1667, 0.2698], ["H", 0.8333, 0.5, 0.2698], ["H", 0.0, 0.8333, 0.2698], ["H", 0.0, 0.3333, 0.2698], ["Hf", 0.3231, 0.8326, 0.6984], ["O", 0.9779, 0.4959, 0.9615], ["O", 0.9444, 0.1672, 0.9114], ["Ta", 0.9577, 0.9893, 0.8101], ["O", 0.8805, 0.0918, 0.8254], ["O", 0.3482, 0.677, 0.9622], ["O", 0.8457, 0.4906, 0.8435], ["O", 0.0861, 0.4403, 0.7766], ["Hf", 0.6468, 0.8396, 0.7528], ["Ta", 0.2342, 0.8552, 0.9209], ["O", 0.9795, 0.9733, 0.666], ["O", 0.9436, 0.3935, 0.7269], ["O", 0.8409, 0.6562, 0.6688], ["O", 0.5978, 0.1335, 0.902], ["Hf", 0.6956, 0.3228, 0.873], ["O", 0.8295, 0.6657, 0.9624], ["Hf", 0.7263, 0.4325, 0.804], ["O", 0.5992, 0.3719, 0.9098], ["O", 0.8533, 0.177, 0.9629], ["O", 0.0593, 0.9484, 0.7277], ["Ta", 0.0035, 0.2759, 0.7532], ["O", 0.5876, 0.6093, 0.8358], ["O", 0.0679, 0.1383, 0.7742], ["O", 0.704, 0.7042, 0.7257], ["Hf", 0.5038, 0.2068, 0.6993], ["O", 0.5853, 0.4741, 0.783], ["O", 0.6585, 0.1548, 0.7113], ["O", 0.4755, 0.4976, 0.9625], ["Ta", 0.3658, 0.5496, 0.9348], ["Hf", 0.897, 0.8381, 0.701], ["O", 0.33, 0.6678, 0.6657], ["O", 0.6141, 0.8706, 0.8599], ["O", 0.997, 0.4917, 0.6637], ["Ta", 0.6873, 0.0147, 0.6923], ["O", 0.6943, 0.1603, 0.8492], ["O", 0.4147, 0.9954, 0.8325], ["O", 0.8182, 0.1344, 0.7669], ["O", 0.4834, 0.6232, 0.7629], ["Hf", 0.6983, 0.0893, 0.8055], ["O", 0.8232, 0.1555, 0.664], ["O", 0.3309, 0.1259, 0.7765], ["O", 0.147, 0.0497, 0.8283], ["O", 0.4971, 0.9879, 0.6666], ["O", 0.2211, 0.6228, 0.7187], ["O", 0.8057, 0.867, 0.7828], ["Hf", 0.8534, 0.4757, 0.6937], ["Ta", 0.855, 0.0041, 0.9374], ["O", 0.3613, 0.1755, 0.6658], ["O", 0.4959, 0.028, 0.9619], ["Hf", 0.3546, 0.1707, 0.8191], ["O", 0.6746, 0.4078, 0.7218], ["O", 0.4595, 0.5006, 0.67], ["Hf", 0.4943, 0.1872, 0.9359], ["O", 0.9978, 0.004, 0.9627], ["Hf", 0.3133, 0.8013, 0.8076], ["O", 0.1847, 0.8283, 0.6666], ["O", 0.1535, 0.3425, 0.6642], ["O", 0.8731, 0.4107, 0.9057], ["O", 0.6691, 0.3477, 0.9632], ["O", 0.0638, 0.7435, 0.9], ["O", 0.4021, 0.3113, 0.7231], ["O", 0.509, 0.6308, 0.9054], ["O", 0.5553, 0.3157, 0.8404], ["O", 0.9696, 0.6563, 0.7204], ["O", 0.1443, 0.7476, 0.8346], ["O", 0.663, 0.2419, 0.7902], ["Hf", 0.7938, 0.5215, 0.9299], ["O", 0.5449, 0.8999, 0.7877], ["O", 0.33, 0.3512, 0.8139], ["O", 0.6696, 0.8523, 0.6655], ["O", 0.309, 0.0441, 0.91], ["O", 0.1594, 0.3036, 0.726], ["O", 0.8074, 0.9744, 0.7188], ["Hf", 0.5716, 0.5002, 0.7386], ["O", 0.9049, 0.5553, 0.7792], ["O", 0.3447, 0.1845, 0.9638], ["O", 0.3717, 0.8243, 0.9016], ["Hf", 0.9684, 0.6999, 0.8576], ["O", 0.787, 0.6205, 0.8899], ["O", 0.5205, 0.8601, 0.7182], ["Hf", 0.6763, 0.7305, 0.8746], ["Hf", 0.2153, 0.1336, 0.7419], ["O", 0.8094, 0.8759, 0.9061], ["O", 0.6864, 0.8739, 0.9625], ["Hf", 0.5185, 0.9753, 0.871], ["O", 0.173, 0.369, 0.9621], ["O", 0.1776, 0.8328, 0.9626], ["O", 0.672, 0.3383, 0.6653], ["O", 0.3451, 0.6386, 0.818], ["O", 0.1978, 0.4812, 0.9107], ["O", 0.8856, 0.8208, 0.8417], ["Hf", 0.0047, 0.3567, 0.9307], ["Hf", 0.2794, 0.485, 0.6924], ["O", 0.3487, 0.0187, 0.718], ["Ta", 0.0548, 0.5914, 0.7511], ["Ta", 0.4471, 0.5453, 0.8062], ["O", 0.2071, 0.7619, 0.7687]]}, "structure_after_r2scan": {"lattice_angstrom": [[9.228, 5.328, 0.0], [-9.228, 5.328, 0.0], [0.0, 0.0, 43.634]], "sites_fractional": [["Si", 0.0004, 0.4983, 0.6269], ["Si", 0.1704, 0.831, 0.6291], ["Si", 0.0025, 0.9992, 0.6283], ["Si", 0.1654, 0.3324, 0.6274], ["Si", 0.3349, 0.6667, 0.6275], ["Si", 0.3386, 0.168, 0.6288], ["Si", 0.4958, 0.4987, 0.6307], ["Si", 0.6703, 0.8355, 0.6275], ["Si", 0.5014, 0.9968, 0.6277], ["Si", 0.6691, 0.3333, 0.6268], ["Si", 0.8364, 0.6671, 0.6292], ["Si", 0.8353, 0.1666, 0.6271], ["C", 0.1678, 0.6655, 0.6135], ["C", 0.3356, 0.9996, 0.6144], ["C", 0.1698, 0.1665, 0.6146], ["C", 0.3331, 0.4994, 0.6139], ["C", 0.5026, 0.8328, 0.6133], ["C", 0.5024, 0.336, 0.6143], ["C", 0.6663, 0.6652, 0.6157], ["C", 0.8367, 0.0007, 0.6133], ["C", 0.6668, 0.1646, 0.6135], ["C", 0.8342, 0.5009, 0.6135], ["C", 0.0036, 0.8327, 0.6144], ["C", 0.0001, 0.3317, 0.6129], ["Si", 0.1667, 0.6664, 0.5704], ["Si", 0.3336, 0.9999, 0.5707], ["Si", 0.1673, 0.1664, 0.5708], ["Si", 0.3335, 0.4999, 0.5706], ["Si", 0.5005, 0.8333, 0.5702], ["Si", 0.5003, 0.3344, 0.5708], ["Si", 0.6661, 0.6658, 0.5713], ["Si", 0.8341, 0.0002, 0.5703], ["Si", 0.6662, 0.1657, 0.5702], ["Si", 0.8333, 0.5006, 0.5704], ["Si", 0.0009, 0.833, 0.5709], ["Si", 1.0, 0.3328, 0.57], ["C", 0.1667, 0.5, 0.556], ["C", 0.3333, 0.8333, 0.556], ["C", 0.1667, 1.0, 0.556], ["C", 0.3333, 0.3333, 0.556], ["C", 0.5, 0.6667, 0.556], ["C", 0.5, 0.1667, 0.556], ["C", 0.6667, 0.5, 0.556], ["C", 0.8333, 0.8333, 0.556], ["C", 0.6667, 1.0, 0.556], ["C", 0.8333, 0.3333, 0.556], ["C", 0.0, 0.6667, 0.556], ["C", 0.0, 0.1667, 0.556], ["Si", 0.1667, 0.5, 0.5126], ["Si", 0.3333, 0.8333, 0.5126], ["Si", 0.1667, 1.0, 0.5126], ["Si", 0.3333, 0.3333, 0.5126], ["Si", 0.5, 0.6667, 0.5126], ["Si", 0.5, 0.1667, 0.5126], ["Si", 0.6667, 0.5, 0.5126], ["Si", 0.8333, 0.8333, 0.5126], ["Si", 0.6667, 1.0, 0.5126], ["Si", 0.8333, 0.3333, 0.5126], ["Si", 0.0, 0.6667, 0.5126], ["Si", 0.0, 0.1667, 0.5126], ["C", 0.1667, 0.6667, 0.4982], ["C", 0.3333, 0.0, 0.4982], ["C", 0.1667, 0.1667, 0.4982], ["C", 0.3333, 0.5, 0.4982], ["C", 0.5, 0.8333, 0.4982], ["C", 0.5, 0.3333, 0.4982], ["C", 0.6667, 0.6667, 0.4982], ["C", 0.8333, 0.0, 0.4982], ["C", 0.6667, 0.1667, 0.4982], ["C", 0.8333, 0.5, 0.4982], ["C", 0.0, 0.8333, 0.4982], ["C", 0.0, 0.3333, 0.4982], ["Si", 0.1667, 0.6667, 0.4549], ["Si", 0.3333, 0.0, 0.4549], ["Si", 0.1667, 0.1667, 0.4549], ["Si", 0.3333, 0.5, 0.4549], ["Si", 0.5, 0.8333, 0.4549], ["Si", 0.5, 0.3333, 0.4549], ["Si", 0.6667, 0.6667, 0.4549], ["Si", 0.8333, 0.0, 0.4549], ["Si", 0.6667, 0.1667, 0.4549], ["Si", 0.8333, 0.5, 0.4549], ["Si", 0.0, 0.8333, 0.4549], ["Si", 0.0, 0.3333, 0.4549], ["C", 1.0, 0.5, 0.4406], ["C", 0.1667, 0.8333, 0.4406], ["C", 0.0, 0.0, 0.4406], ["C", 0.1667, 0.3333, 0.4406], ["C", 0.3333, 0.6667, 0.4406], ["C", 0.3333, 0.1667, 0.4406], ["C", 0.5, 0.5, 0.4406], ["C", 0.6667, 0.8333, 0.4406], ["C", 0.5, 1.0, 0.4406], ["C", 0.6667, 0.3333, 0.4406], ["C", 0.8333, 0.6667, 0.4406], ["C", 0.8333, 0.1667, 0.4406], ["Si", 1.0, 0.5, 0.3972], ["Si", 0.1667, 0.8333, 0.3972], ["Si", 0.0, 0.0, 0.3972], ["Si", 0.1667, 0.3333, 0.3972], ["Si", 0.3333, 0.6667, 0.3972], ["Si", 0.3333, 0.1667, 0.3972], ["Si", 0.5, 0.5, 0.3972], ["Si", 0.6667, 0.8333, 0.3972], ["Si", 0.5, 1.0, 0.3972], ["Si", 0.6667, 0.3333, 0.3972], ["Si", 0.8333, 0.6667, 0.3972], ["Si", 0.8333, 0.1667, 0.3972], ["C", 0.1667, 0.6667, 0.3828], ["C", 0.3333, 0.0, 0.3828], ["C", 0.1667, 0.1667, 0.3828], ["C", 0.3333, 0.5, 0.3828], ["C", 0.5, 0.8333, 0.3828], ["C", 0.5, 0.3333, 0.3828], ["C", 0.6667, 0.6667, 0.3828], ["C", 0.8333, 0.0, 0.3828], ["C", 0.6667, 0.1667, 0.3828], ["C", 0.8333, 0.5, 0.3828], ["C", 0.0, 0.8333, 0.3828], ["C", 0.0, 0.3333, 0.3828], ["H", 0.1667, 0.6667, 0.3583], ["H", 0.3333, 0.0, 0.3583], ["H", 0.1667, 0.1667, 0.3583], ["H", 0.3333, 0.5, 0.3583], ["H", 0.5, 0.8333, 0.3583], ["H", 0.5, 0.3333, 0.3583], ["H", 0.6667, 0.6667, 0.3583], ["H", 0.8333, 0.0, 0.3583], ["H", 0.6667, 0.1667, 0.3583], ["H", 0.8333, 0.5, 0.3583], ["H", 0.0, 0.8333, 0.3583], ["H", 0.0, 0.3333, 0.3583], ["Si", 0.9949, 0.4994, 0.9997], ["Si", 0.1653, 0.8354, 0.0009], ["Si", 0.9994, 0.0011, 0.0005], ["Si", 0.1633, 0.3354, 0.0008], ["Si", 0.3298, 0.6698, 0.9998], ["Si", 0.3341, 0.17, 0.9989], ["Si", 0.4954, 0.5061, 0.999], ["Si", 0.6668, 0.8394, 0.9993], ["Si", 0.4955, 0.0004, 0.9997], ["Si", 0.6657, 0.3354, 0.0012], ["Si", 0.8302, 0.6664, 0.9996], ["Si", 0.8331, 0.1691, 0.0003], ["C", 0.163, 0.6668, 0.0139], ["C", 0.3314, 0.0024, 0.0146], ["C", 0.1666, 0.1683, 0.0136], ["C", 0.3302, 0.5034, 0.0144], ["C", 0.4981, 0.8349, 0.0137], ["C", 0.499, 0.339, 0.0135], ["C", 0.6648, 0.6703, 0.0132], ["C", 0.8334, 0.0026, 0.0147], ["C", 0.6642, 0.1665, 0.0139], ["C", 0.8315, 0.5013, 0.0148], ["C", 0.9978, 0.8338, 0.0139], ["C", 0.997, 0.3353, 0.015], ["Si", 0.1659, 0.6661, 0.0575], ["Si", 0.333, 0.0005, 0.0576], ["Si", 0.1669, 0.1666, 0.0574], ["Si", 0.333, 0.5008, 0.0576], ["Si", 0.4997, 0.8335, 0.0574], ["Si", 0.4997, 0.3347, 0.0572], ["Si", 0.6662, 0.6672, 0.0571], ["Si", 0.8333, 0.0003, 0.0577], ["Si", 0.6662, 0.1662, 0.0575], ["Si", 0.8332, 0.5001, 0.0578], ["Si", 0.9995, 0.8333, 0.0576], ["Si", 0.9992, 0.3337, 0.0578], ["C", 0.1667, 0.5, 0.072], ["C", 0.3333, 0.8333, 0.072], ["C", 0.1667, 1.0, 0.072], ["C", 0.3333, 0.3333, 0.072], ["C", 0.5, 0.6667, 0.072], ["C", 0.5, 0.1667, 0.072], ["C", 0.6667, 0.5, 0.072], ["C", 0.8333, 0.8333, 0.072], ["C", 0.6667, 1.0, 0.072], ["C", 0.8333, 0.3333, 0.072], ["C", 0.0, 0.6667, 0.072], ["C", 0.0, 0.1667, 0.072], ["Si", 0.1667, 0.5, 0.1154], ["Si", 0.3333, 0.8333, 0.1154], ["Si", 0.1667, 1.0, 0.1154], ["Si", 0.3333, 0.3333, 0.1154], ["Si", 0.5, 0.6667, 0.1154], ["Si", 0.5, 0.1667, 0.1154], ["Si", 0.6667, 0.5, 0.1154], ["Si", 0.8333, 0.8333, 0.1154], ["Si", 0.6667, 1.0, 0.1154], ["Si", 0.8333, 0.3333, 0.1154], ["Si", 0.0, 0.6667, 0.1154], ["Si", 0.0, 0.1667, 0.1154], ["C", 0.1667, 0.6667, 0.1299], ["C", 0.3333, 0.0, 0.1299], ["C", 0.1667, 0.1667, 0.1299], ["C", 0.3333, 0.5, 0.1299], ["C", 0.5, 0.8333, 0.1299], ["C", 0.5, 0.3333, 0.1299], ["C", 0.6667, 0.6667, 0.1299], ["C", 0.8333, 0.0, 0.1299], ["C", 0.6667, 0.1667, 0.1299], ["C", 0.8333, 0.5, 0.1299], ["C", 0.0, 0.8333, 0.1299], ["C", 0.0, 0.3333, 0.1299], ["Si", 0.1667, 0.6667, 0.1731], ["Si", 0.3333, 0.0, 0.1731], ["Si", 0.1667, 0.1667, 0.1731], ["Si", 0.3333, 0.5, 0.1731], ["Si", 0.5, 0.8333, 0.1731], ["Si", 0.5, 0.3333, 0.1731], ["Si", 0.6667, 0.6667, 0.1731], ["Si", 0.8333, 0.0, 0.1731], ["Si", 0.6667, 0.1667, 0.1731], ["Si", 0.8333, 0.5, 0.1731], ["Si", 0.0, 0.8333, 0.1731], ["Si", 0.0, 0.3333, 0.1731], ["C", 1.0, 0.5, 0.1874], ["C", 0.1667, 0.8333, 0.1874], ["C", 0.0, 0.0, 0.1874], ["C", 0.1667, 0.3333, 0.1874], ["C", 0.3333, 0.6667, 0.1874], ["C", 0.3333, 0.1667, 0.1874], ["C", 0.5, 0.5, 0.1874], ["C", 0.6667, 0.8333, 0.1874], ["C", 0.5, 1.0, 0.1874], ["C", 0.6667, 0.3333, 0.1874], ["C", 0.8333, 0.6667, 0.1874], ["C", 0.8333, 0.1667, 0.1874], ["Si", 1.0, 0.5, 0.2308], ["Si", 0.1667, 0.8333, 0.2308], ["Si", 0.0, 0.0, 0.2308], ["Si", 0.1667, 0.3333, 0.2308], ["Si", 0.3333, 0.6667, 0.2308], ["Si", 0.3333, 0.1667, 0.2308], ["Si", 0.5, 0.5, 0.2308], ["Si", 0.6667, 0.8333, 0.2308], ["Si", 0.5, 1.0, 0.2308], ["Si", 0.6667, 0.3333, 0.2308], ["Si", 0.8333, 0.6667, 0.2308], ["Si", 0.8333, 0.1667, 0.2308], ["C", 0.1667, 0.6667, 0.2453], ["C", 0.3333, 0.0, 0.2453], ["C", 0.1667, 0.1667, 0.2453], ["C", 0.3333, 0.5, 0.2453], ["C", 0.5, 0.8333, 0.2453], ["C", 0.5, 0.3333, 0.2453], ["C", 0.6667, 0.6667, 0.2453], ["C", 0.8333, 0.0, 0.2453], ["C", 0.6667, 0.1667, 0.2453], ["C", 0.8333, 0.5, 0.2453], ["C", 0.0, 0.8333, 0.2453], ["C", 0.0, 0.3333, 0.2453], ["H", 0.1667, 0.6667, 0.2698], ["H", 0.3333, 0.0, 0.2698], ["H", 0.1667, 0.1667, 0.2698], ["H", 0.3333, 0.5, 0.2698], ["H", 0.5, 0.8333, 0.2698], ["H", 0.5, 0.3333, 0.2698], ["H", 0.6667, 0.6667, 0.2698], ["H", 0.8333, 0.0, 0.2698], ["H", 0.6667, 0.1667, 0.2698], ["H", 0.8333, 0.5, 0.2698], ["H", 0.0, 0.8333, 0.2698], ["H", 0.0, 0.3333, 0.2698], ["Hf", 0.3304, 0.814, 0.6946], ["O", 0.9797, 0.4881, 0.9614], ["O", 0.9665, 0.1715, 0.9126], ["Ta", 0.9808, 0.9381, 0.8119], ["O", 0.9103, 0.0447, 0.8286], ["O", 0.3286, 0.683, 0.9612], ["O", 0.8665, 0.4646, 0.8457], ["O", 0.1049, 0.3515, 0.7747], ["Hf", 0.6735, 0.8296, 0.756], ["Ta", 0.281, 0.8199, 0.9305], ["O", 0.9962, 0.9904, 0.6655], ["O", 0.9588, 0.3061, 0.7263], ["O", 0.8457, 0.677, 0.6668], ["O", 0.6301, 0.1163, 0.9064], ["Hf", 0.7222, 0.2955, 0.8753], ["O", 0.8264, 0.6516, 0.9626], ["Hf", 0.7558, 0.3852, 0.8051], ["O", 0.6218, 0.3541, 0.9084], ["O", 0.8448, 0.1693, 0.9623], ["O", 0.063, 0.8898, 0.7247], ["Ta", 0.0023, 0.1846, 0.7524], ["O", 0.6192, 0.5838, 0.8376], ["O", 0.0746, 0.0612, 0.7739], ["O", 0.7217, 0.7037, 0.7254], ["Hf", 0.5145, 0.2132, 0.6971], ["O", 0.6313, 0.4492, 0.7837], ["O", 0.6728, 0.1597, 0.7105], ["O", 0.4789, 0.524, 0.9615], ["Ta", 0.4214, 0.6048, 0.9283], ["Hf", 0.9014, 0.8375, 0.6966], ["O", 0.3444, 0.681, 0.6649], ["O", 0.6284, 0.8487, 0.8539], ["O", 0.99, 0.4863, 0.6636], ["Ta", 0.6919, 0.0039, 0.6937], ["O", 0.7244, 0.126, 0.8552], ["O", 0.4394, 0.9555, 0.836], ["O", 0.8153, 0.0545, 0.7715], ["O", 0.519, 0.6018, 0.767], ["Hf", 0.7126, 0.0277, 0.8142], ["O", 0.8255, 0.1645, 0.6652], ["O", 0.353, 0.0819, 0.7759], ["O", 0.1754, 0.0067, 0.8278], ["O", 0.503, 0.9839, 0.667], ["O", 0.2523, 0.5528, 0.7203], ["O", 0.8181, 0.8154, 0.7862], ["Hf", 0.8586, 0.3791, 0.6969], ["Ta", 0.8536, 0.0075, 0.9378], ["O", 0.3618, 0.1794, 0.666], ["O", 0.4831, 0.0003, 0.962], ["Hf", 0.383, 0.1277, 0.8186], ["O", 0.7027, 0.4045, 0.7193], ["O", 0.4682, 0.4895, 0.6684], ["Hf", 0.5032, 0.1706, 0.9349], ["O", 0.9907, 0.995, 0.9623], ["Hf", 0.3361, 0.7515, 0.8102], ["O", 0.192, 0.8265, 0.6665], ["O", 0.1595, 0.3343, 0.6649], ["O", 0.9039, 0.4141, 0.9046], ["O", 0.6694, 0.3319, 0.9633], ["O", 0.1303, 0.7072, 0.9043], ["O", 0.4284, 0.3277, 0.7227], ["O", 0.5504, 0.6114, 0.8997], ["O", 0.582, 0.2747, 0.8414], ["O", 0.9999, 0.5657, 0.7217], ["O", 0.168, 0.706, 0.8374], ["O", 0.6892, 0.186, 0.7964], ["Hf", 0.8103, 0.5052, 0.9326], ["O", 0.5532, 0.8558, 0.7906], ["O", 0.3673, 0.312, 0.8131], ["O", 0.6824, 0.8574, 0.6653], ["O", 0.3511, 0.9924, 0.9085], ["O", 0.156, 0.2099, 0.7235], ["O", 0.8326, 0.9837, 0.7185], ["Hf", 0.6136, 0.4994, 0.7407], ["O", 0.9352, 0.4757, 0.7804], ["O", 0.3534, 0.1752, 0.9618], ["O", 0.4364, 0.7888, 0.9099], ["Hf", 0.004, 0.6601, 0.8642], ["O", 0.8335, 0.6325, 0.8953], ["O", 0.5404, 0.8605, 0.7201], ["Hf", 0.7246, 0.7271, 0.8723], ["Hf", 0.2276, 0.0684, 0.74], ["O", 0.7999, 0.8867, 0.9044], ["O", 0.6785, 0.8614, 0.9616], ["Hf", 0.5428, 0.9509, 0.8756], ["O", 0.1542, 0.3411, 0.9642], ["O", 0.1726, 0.8332, 0.9632], ["O", 0.6745, 0.3247, 0.6644], ["O", 0.3598, 0.5844, 0.8199], ["O", 0.2416, 0.4818, 0.9122], ["O", 0.9208, 0.7814, 0.8447], ["Hf", 0.0387, 0.3615, 0.9312], ["Hf", 0.2954, 0.4127, 0.6977], ["O", 0.3626, 0.0167, 0.7153], ["Ta", 0.0894, 0.5173, 0.752], ["Ta", 0.479, 0.5094, 0.808], ["O", 0.2285, 0.6944, 0.7711]]}, "definitions": "The barrier for holes is the channel's valence edge less the insulator's, and that for electrons is the insulator's conduction edge less the channel's. By our own rule, the glass's valence edge passes over one filled level for every 20 anions, which in oxides usually puts it 0.2 to 0.7 eV under the highest, and with nitrogen can put it further. Its conduction edge passes over up to as many empty levels that are spread over fewer than ten atoms.", "run_times": ["r²SCAN and HSE06 on the channel's crystal (8 atoms): 8 s on 16 vCPUs (Intel Xeon).", "melt, quench and vibrations of the glass with PET-MAD, 6 runs (104 atoms): 1,465 to 3,469 s each on 4 vCPUs (AMD EPYC, Intel Xeon).", "r²SCAN relaxation of the glass in the DFT code, 6 runs (104 atoms): 164 to 480 s each on 16 vCPUs (AMD EPYC).", "levels of the glass in the DFT code, once with HSE06 and twice with dielectric-dependent PBE0, 6 runs (104 atoms): 425 to 805 s each on 16 vCPUs (AMD EPYC, Intel Xeon).", "melt and quench of the insulator on the channel with PET-MAD, 10 runs (265 atoms): 1,236 to 1,902 s each on 16 vCPUs (AMD EPYC).", "r²SCAN relaxation of the stack in the DFT code, 10 runs (361 atoms): 181 to 518 s each on 16 vCPUs (AMD EPYC)."]}